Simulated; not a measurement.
{"material": "amorphous Mg₀.₇Ta₀.₃O₁.₄₅ on Ge", "family": "amorphous insulators on silicon, germanium and other cubic channels", "design": {"channel": "Ge", "host": "Mg", "guest": "Ta", "share": 0.3, "nitrogen": 0}, "what": "one cell of amorphous Mg₀.₇Ta₀.₃O₁.₄₅", "formula": "Mg33Ta14O68", "method": "Quenched from the melt with the learned potential PET-MAD, which also gave the vibrations, and relaxed with its cell in r²SCAN (our DFT code). The gap with vibrations is from one snapshot, so its difference from the gap at rest is noisy. A gap is at Γ. It passes over one filled level for every 20 anions, and up to as many empty ones that are spread over fewer than ten atoms. The optical permittivity is from r²SCAN in VASP.", "check_against_measurements": {"summary": "This method failed its check, against internal photoemission from one group on 12 channels and photoemission from seven groups on silicon. Between channels, a change in the insulator's conduction edge over the channel's valence edge was 0.68 eV off (root mean square), where 0.5 was allowed and predicting no change gives 0.70. A change of insulator was 0.69 eV off for electrons, against 0.64, and 0.87 for holes, against 0.92. Without silica, both were about twice as far off as predicting no change. Against internal photoemission, the conduction edges of insulators other than silica lay 0.5 eV too low on silicon, on average, and 0.5 eV too high on germanium. Barriers for holes were 0.7 eV too high on average, and Al₂O₃'s and HfO₂'s on silicon 0.9 to 2.3 eV too high. Nine of the alloy channels weren't compared, SiGe among them. The channel's gap, which the barrier for electrons subtracts, is unchecked, as are the density, the permittivity and the bonds.", "properties": {}}, "caveats": ["By our own rule, a cell is partly crystallised if its cations' strongest Bragg peak is over half a perfect crystal's. Glassy ones have 0.15 to 0.4 of it, and some lie between.", "The hybrid's gaps of these glasses can miss those of real films by about 2 eV either way. Silica's is 9.9 eV against a measured 8.9 (Afanas'ev and Stesmans, 2000)."], "quench_ps": 13.8, "partly_crystallised": false, "density_g_cm3": 5.154, "optical_permittivity_zz": 3.25, "gap_ev": {"r2scan": 4.138, "hse06": 5.01, "dielectric_dependent_pbe0": 6.324, "dielectric_dependent_pbe0_with_vibrations": 6.232}, "cations": {"Mg": {"anions_around": 4.97, "median_bond_angstrom": 2.04}, "Ta": {"anions_around": 5.5, "median_bond_angstrom": 1.948}}, "largest_force_left_ev_angstrom": 0.062, "structure_from_learned_potential": {"lattice_angstrom": [[11.299, 0.0, 0.0], [0.0, 11.299, 0.0], [0.0, 0.0, 11.299]], "sites_fractional": [["O", 0.941, 0.8261, 0.8238], ["Mg", 0.1109, 0.8107, 0.7731], ["O", 0.6917, 0.255, 0.9355], ["O", 0.1706, 0.4959, 0.2385], ["Mg", 0.2392, 0.2954, 0.9015], ["O", 0.0412, 0.8, 0.5927], ["Ta", 0.8127, 0.4895, 0.2489], ["Ta", 0.9223, 0.7118, 0.9441], ["Mg", 0.3194, 0.5844, 0.2135], ["O", 0.3337, 0.6054, 0.879], ["O", 0.4618, 0.8705, 0.3548], ["Mg", 0.6943, 0.2432, 0.112], ["O", 0.667, 0.7263, 0.7652], ["Ta", 0.7577, 0.2874, 0.7843], ["O", 0.1108, 0.9733, 0.1756], ["Ta", 0.2175, 0.1082, 0.1806], ["Mg", 0.0617, 0.4798, 0.1007], ["Mg", 0.5984, 0.7559, 0.3259], ["O", 0.4252, 0.8072, 0.7292], ["Ta", 0.5761, 0.8591, 0.8106], ["O", 0.9658, 0.7779, 0.3121], ["O", 0.0808, 0.1944, 0.2305], ["O", 0.8883, 0.5754, 0.851], ["O", 0.7173, 0.0971, 0.5175], ["O", 0.7419, 0.2399, 0.2983], ["Ta", 0.5738, 0.0772, 0.6255], ["O", 0.9297, 0.3703, 0.1984], ["O", 0.4877, 0.0271, 0.7814], ["Mg", 0.0055, 0.4104, 0.4746], ["O", 0.0243, 0.2044, 0.6538], ["O", 0.2462, 0.1725, 0.7807], ["Mg", 0.4528, 0.8277, 0.5561], ["O", 0.0598, 0.5871, 0.4574], ["O", 0.5107, 0.2229, 0.537], ["O", 0.324, 0.7171, 0.4555], ["O", 0.9612, 0.4704, 0.6367], ["O", 0.7819, 0.2986, 0.5972], ["Mg", 0.5968, 0.7224, 0.0719], ["Ta", 0.9052, 0.2091, 0.2642], ["O", 0.942, 0.8447, 0.0661], ["O", 0.7377, 0.6458, 0.2768], ["Mg", 0.5889, 0.1117, 0.9057], ["Mg", 0.0749, 0.6397, 0.2921], ["O", 0.904, 0.3254, 0.8409], ["Mg", 0.9487, 0.0139, 0.0949], ["Mg", 0.6638, 0.2713, 0.4552], ["Ta", 0.4752, 0.5419, 0.488], ["O", 0.4013, 0.4791, 0.349], ["O", 0.5615, 0.108, 0.0839], ["O", 0.6277, 0.8719, 0.182], ["O", 0.9348, 0.5864, 0.1814], ["Mg", 0.1138, 0.9581, 0.5655], ["O", 0.0664, 0.6533, 0.0051], ["O", 0.8835, 0.0345, 0.2755], ["Mg", 0.1622, 0.0326, 0.8815], ["Mg", 0.3444, 0.7822, 0.8845], ["O", 0.9586, 0.0151, 0.5063], ["O", 0.2381, 0.1535, 0.026], ["O", 0.3452, 0.9767, 0.1975], ["O", 0.3889, 0.4589, 0.1016], ["Mg", 0.8499, 0.7505, 0.1784], ["Mg", 0.5276, 0.4889, 0.2106], ["O", 0.6268, 0.9139, 0.6393], ["Mg", 0.0171, 0.9381, 0.3376], ["Mg", 0.3255, 0.0378, 0.6953], ["O", 0.2232, 0.7365, 0.2185], ["O", 0.6768, 0.4198, 0.1714], ["O", 0.19, 0.3918, 0.7452], ["O", 0.6797, 0.4387, 0.7463], ["Ta", 0.1768, 0.2573, 0.6371], ["O", 0.5547, 0.6879, 0.5039], ["Ta", 0.3002, 0.83, 0.3382], ["O", 0.6077, 0.4477, 0.4896], ["Mg", 0.7017, 0.7676, 0.5907], ["Mg", 0.7136, 0.5819, 0.8527], ["O", 0.3108, 0.2011, 0.2929], ["Ta", 0.0058, 0.6392, 0.6028], ["Ta", 0.434, 0.4954, 0.9485], ["O", 0.4363, 0.0064, 0.5546], ["O", 0.9981, 0.0686, 0.9326], ["Mg", 0.7833, 0.477, 0.5845], ["O", 0.8425, 0.4684, 0.4088], ["Mg", 0.125, 0.8164, 0.0791], ["Mg", 0.8669, 0.9882, 0.8443], ["O", 0.833, 0.6557, 0.5722], ["Mg", 0.5131, 0.3527, 0.6921], ["O", 0.493, 0.6571, 0.2072], ["Mg", 0.8418, 0.7177, 0.409], ["O", 0.6924, 0.9652, 0.8796], ["O", 0.5803, 0.5624, 0.9639], ["O", 0.5016, 0.8129, 0.9556], ["O", 0.8634, 0.1758, 0.0968], ["Mg", 0.2673, 0.5434, 0.7269], ["O", 0.1806, 0.9549, 0.7188], ["O", 0.566, 0.0769, 0.3298], ["Mg", 0.0219, 0.4548, 0.8113], ["O", 0.7236, 0.8373, 0.4259], ["O", 0.2521, 0.1345, 0.5522], ["O", 0.189, 0.9306, 0.4067], ["O", 0.407, 0.4917, 0.6292], ["Ta", 0.5182, 0.996, 0.1996], ["O", 0.4194, 0.3619, 0.8542], ["O", 0.9406, 0.2438, 0.4332], ["Mg", 0.9768, 0.2396, 0.9736], ["O", 0.5997, 0.2049, 0.7392], ["O", 0.0956, 0.3722, 0.9697], ["Mg", 0.3894, 0.1359, 0.4388], ["O", 0.2013, 0.8609, 0.9304], ["O", 0.8233, 0.1196, 0.7319], ["O", 0.7676, 0.6995, 0.018], ["Mg", 0.2439, 0.3656, 0.3323], ["O", 0.12, 0.6321, 0.7327], ["Ta", 0.8839, 0.148, 0.5716], ["Mg", 0.7337, 0.9974, 0.3717], ["O", 0.1732, 0.3529, 0.4943]]}, "structure_after_r2scan": {"lattice_angstrom": [[11.174, 0.122, 0.184], [0.122, 11.267, 0.059], [0.184, 0.059, 11.325]], "sites_fractional": [["O", 0.9394, 0.8259, 0.8301], ["Mg", 0.1086, 0.81, 0.7721], ["O", 0.6865, 0.2557, 0.9346], ["O", 0.1661, 0.4873, 0.2406], ["Mg", 0.2431, 0.2898, 0.8927], ["O", 0.0466, 0.8029, 0.594], ["Ta", 0.8074, 0.4747, 0.2466], ["Ta", 0.9221, 0.7098, 0.9503], ["Mg", 0.3129, 0.5792, 0.2203], ["O", 0.3305, 0.607, 0.8796], ["O", 0.4608, 0.875, 0.3672], ["Mg", 0.6917, 0.2477, 0.109], ["O", 0.6641, 0.7311, 0.7643], ["Ta", 0.7575, 0.2926, 0.7849], ["O", 0.1096, 0.9694, 0.1788], ["Ta", 0.2205, 0.0985, 0.176], ["Mg", 0.0638, 0.4774, 0.097], ["Mg", 0.5942, 0.7553, 0.3296], ["O", 0.4192, 0.8306, 0.7283], ["Ta", 0.5776, 0.8686, 0.8123], ["O", 0.9518, 0.7671, 0.3129], ["O", 0.0844, 0.1939, 0.2246], ["O", 0.8897, 0.5748, 0.8577], ["O", 0.7206, 0.1062, 0.5145], ["O", 0.7545, 0.2822, 0.3068], ["Ta", 0.5762, 0.09, 0.6267], ["O", 0.936, 0.3663, 0.1857], ["O", 0.4932, 0.0366, 0.7852], ["Mg", 0.016, 0.4149, 0.4741], ["O", 0.0254, 0.2055, 0.6553], ["O", 0.2579, 0.1663, 0.7715], ["Mg", 0.4701, 0.8439, 0.5548], ["O", 0.0715, 0.5898, 0.4579], ["O", 0.5069, 0.2297, 0.5354], ["O", 0.3329, 0.6849, 0.4307], ["O", 0.965, 0.4716, 0.6359], ["O", 0.7856, 0.3039, 0.5975], ["Mg", 0.5883, 0.7285, 0.0705], ["Ta", 0.912, 0.2113, 0.2667], ["O", 0.9373, 0.8418, 0.0731], ["O", 0.7156, 0.6292, 0.2745], ["Mg", 0.5853, 0.1174, 0.9088], ["Mg", 0.0669, 0.6339, 0.2884], ["O", 0.9024, 0.3245, 0.8454], ["Mg", 0.9445, 0.0111, 0.099], ["Mg", 0.6641, 0.2861, 0.4604], ["Ta", 0.4652, 0.5503, 0.4849], ["O", 0.4121, 0.4695, 0.3453], ["O", 0.5609, 0.1087, 0.0863], ["O", 0.6324, 0.8689, 0.1822], ["O", 0.9221, 0.5807, 0.176], ["Mg", 0.1231, 0.9634, 0.5627], ["O", 0.0689, 0.6501, 0.0081], ["O", 0.8833, 0.0394, 0.2841], ["Mg", 0.1582, 0.03, 0.883], ["Mg", 0.3427, 0.7822, 0.8839], ["O", 0.9609, 0.0145, 0.5072], ["O", 0.2413, 0.1427, 0.0203], ["O", 0.3497, 0.9625, 0.1948], ["O", 0.39, 0.4631, 0.1044], ["Mg", 0.8327, 0.7492, 0.1812], ["Mg", 0.5327, 0.505, 0.2067], ["O", 0.631, 0.9216, 0.6378], ["Mg", 0.0117, 0.9225, 0.3443], ["Mg", 0.3329, 0.0144, 0.7053], ["O", 0.2159, 0.7312, 0.2136], ["O", 0.6748, 0.4218, 0.1544], ["O", 0.1887, 0.384, 0.7412], ["O", 0.6826, 0.4468, 0.7493], ["Ta", 0.1823, 0.2479, 0.6327], ["O", 0.5524, 0.6911, 0.5084], ["Ta", 0.3074, 0.8151, 0.3278], ["O", 0.6058, 0.4554, 0.4994], ["Mg", 0.706, 0.7716, 0.592], ["Mg", 0.7142, 0.5882, 0.8555], ["O", 0.3159, 0.188, 0.286], ["Ta", 0.0101, 0.6428, 0.6014], ["Ta", 0.4325, 0.4971, 0.9495], ["O", 0.4416, 0.0165, 0.5598], ["O", 0.9942, 0.0703, 0.9372], ["Mg", 0.7863, 0.4817, 0.5861], ["O", 0.8525, 0.4852, 0.4072], ["Mg", 0.1223, 0.811, 0.08], ["Mg", 0.8683, 0.9913, 0.8471], ["O", 0.8355, 0.6574, 0.5768], ["Mg", 0.5143, 0.3667, 0.6853], ["O", 0.4751, 0.6732, 0.2101], ["Mg", 0.8299, 0.6853, 0.4051], ["O", 0.6923, 0.9679, 0.8825], ["O", 0.5751, 0.5707, 0.9648], ["O", 0.4957, 0.8204, 0.9546], ["O", 0.8563, 0.1733, 0.1053], ["Mg", 0.2626, 0.5364, 0.7347], ["O", 0.1732, 0.9571, 0.7212], ["O", 0.5769, 0.0762, 0.3281], ["Mg", 0.0204, 0.4513, 0.8079], ["O", 0.7242, 0.8275, 0.4221], ["O", 0.2387, 0.1171, 0.5406], ["O", 0.1902, 0.9048, 0.405], ["O", 0.3991, 0.4986, 0.6279], ["Ta", 0.5228, 0.9955, 0.2027], ["O", 0.4186, 0.3657, 0.8535], ["O", 0.9505, 0.2464, 0.4326], ["Mg", 0.9741, 0.242, 0.9804], ["O", 0.5984, 0.218, 0.7359], ["O", 0.0985, 0.3681, 0.9669], ["Mg", 0.3893, 0.1339, 0.439], ["O", 0.1973, 0.8606, 0.9308], ["O", 0.8217, 0.1214, 0.7316], ["O", 0.7611, 0.7037, 0.0187], ["Mg", 0.2543, 0.3587, 0.3273], ["O", 0.1175, 0.6307, 0.7346], ["Ta", 0.8883, 0.1515, 0.5714], ["Mg", 0.7361, 0.9915, 0.3814], ["O", 0.185, 0.3474, 0.4917]]}, "run_times": ["r²SCAN and HSE06 on the channel's crystal in our DFT code (8 atoms): 44 s on 16 vCPUs (Intel Xeon).", "melt, quench and vibrations of the glass with PET-MAD, 6 runs (115 atoms): 2,219 to 2,625 s each on 4 vCPUs (AMD EPYC).", "r²SCAN relaxation of the glass in our DFT code, 6 runs (115 atoms): 159 to 523 s each on 16 vCPUs (AMD EPYC).", "levels of the glass in our DFT code, once with HSE06 and twice with dielectric-dependent PBE0, 6 runs (115 atoms): 299 to 588 s each on 16 vCPUs (AMD EPYC).", "melt and quench of the insulator on the channel with PET-MAD, 10 runs (251 atoms): 782 to 1,534 s each on 16 vCPUs (AMD EPYC, Intel Xeon).", "r²SCAN relaxation of the stack in our DFT code, 10 runs (251 atoms): 276 to 658 s each on 16 vCPUs (AMD EPYC, Intel Xeon)."]}